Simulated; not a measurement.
{"formula": "MgIn2S4", "space_group": "Fd-3m", "property": "electronic permittivity and Born charges", "method": {"name": "HSE06 perturbation theory, with the ions held, on the structure from r²SCAN", "program": "dft", "known_error": "In our tests of HSE06 on 19 crystals without moments, the electronic permittivity was typically 2% from the measured one, and at worst 35% too low."}, "notes": ["The indices and the reflectance, at normal incidence, hold well below the gap and above the vibrations, and the polarisability is by Clausius and Mossotti's relation.", "Tensors have x along a and y in the plane of a and b, and a Born tensor is that of the atom at its site's listed position, with a row for each direction of the field.", "The structure's stability wasn't tested in HSE06.", "The remaining notes are on the crystal's structure and ground state.", "The gap in r²SCAN is typically 20 to 30% too narrow, by our tests."], "caution": "The crystal's structure or ground state is in some doubt; see the notes after the results.", "values": {"electronic_permittivity": 5.49, "refractive_index": 2.34, "principal_refractive_indices": [2.344, 2.344, 2.344], "birefringence": 0.0, "reflectance_below_the_gap": 0.161, "electronic_polarisability_Å3_per_formula_unit": 22.5, "electronic_permittivity_tensor": [[5.49, 0, 0], [0, 5.49, 0], [0, 0, 5.49]], "born_charges_e": [{"site": "Mg", "mean": 2.3}, {"site": "In", "mean": 3.38, "tensor": [[3.38, 0.57, 0.57], [0.57, 3.38, 0.57], [0.57, 0.57, 3.38]]}, {"site": "S", "mean": -2.27, "tensor": [[-2.27, -0.13, -0.13], [-0.13, -2.27, -0.13], [-0.13, -0.13, -2.27]]}]}, "structure": {"origin_choice": 2, "cell": {"a": 10.8}, "sites": [["Mg", "8a", 0.125, 0.125, 0.125], ["In", "16d", 0.5, 0.5, 0.5], ["S", "32e", 0.257, 0.257, 0.257]], "relaxed_in": "r²SCAN", "starting_structure": "a calculated one from the Materials Project"}, "ground_state": {"method": "r²SCAN", "program": "dft", "energy_above_hull_meV_per_atom": 0, "magnetic_order": "none"}, "notes_on_the_results": {"notes": ["The remaining notes are on the crystal's structure and ground state.", "Only estimates put some other structures of this formula higher, so one may still be lower. They rest partly on a stored DFT result in the DFT code's r²SCAN+rVV10, shifted by a fit to the scale of the DFT code's r²SCAN, and partly on a structure that a learned potential relaxed, and DFT didn't."]}, "run_times": {"this_property": ["HSE06 single point (14 atoms, 16 k-points): 10 s on 16 vCPUs (AMD EPYC).", "HSE06 DFPT permittivity and Born charges with their ground state (14 atoms, 16 k-points, 32-point k-mesh for the field's response in a reduced basis, 2×2×2 k-mesh for the exact exchange in that response): 25 min on 16 vCPUs (Intel Xeon).", "Together these used 6.7 vCPU-hours."]}}